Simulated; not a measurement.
{"formula": "La4Ir3", "space_group": "C2/m", "property": "optical response and colour of a metal", "method": {"name": "r²SCAN", "program": "dft", "known_error": "In our tests on 21 metals, its reflectance near 633 nm missed the measured one by 4 percentage points in the median, but by 19 to 28 in copper, TiN and AuAl₂, and in an earlier test by 38 in VN."}, "notes": ["The spectrum is that of independent particles, without local fields or spin–orbit coupling. The free electrons' damping isn't calculated, but taken as 0.1 eV. The transitions between bands are smeared by 0.1 eV, and their lifetimes, which would smooth peaks and dips, are left out.", "A reflectance is a flat surface's at normal incidence, and the colour is that of its mirror reflection in daylight. They and ε are means over polarisations. The film is free-standing and has that mean ε, and the sunlight is AM1.5G. The sphere is far smaller than the wavelength, and a value for a range is a mean over photon energy. The dip is the lowest clear local minimum from 390 to 750 nm, and its place is only rough.", "r²SCAN misplaces the f levels of La, so the transitions from or to them are unreliable.", "The lowest plasmon is taken as the first energy at which ε₁ rises through zero with an ε₂ under 2, or under 5 if that zero is sharp. The strongest peak of energy loss can lie far higher. Over 8 eV ε₁ often grazes zero, so the plasmon can be many eV wide, and another zero could have counted. Its energy hasn't been tested against measurement."], "structure": {"cell": {"a": 14.397, "b": 4.393, "c": 7.401, "beta": 120.89}, "sites": [["La", "4i", 0.1365, 0, 0.8001], ["La", "4i", 0.3768, 0, 0.7069], ["Ir", "2a", 0, 0, 0], ["Ir", "4i", 0.2407, 0, 0.2404]], "relaxed_in": "r²SCAN", "starting_structure": "a calculated one from the Alexandria database"}, "values": {"unscreened_plasma_energy_of_free_electrons_eV": 3.27, "least_unscreened_plasma_energy_over_polarisations_eV": 3.2, "polarisation_of_plasmon_and_onset": "none, as they are those of the mean ε", "lowest_plasmon_eV": 11.26, "interband_onset_eV": null, "reflectance_percent": {"450 nm": 44, "550 nm": 44, "633 nm": 43, "650 nm": 43}, "permittivity_at_633_nm": {"ε1": 5.5, "ε2": 14}, "dip_in_reflectance": {"wavelength_nm": 650, "reflectance_percent": 43}, "interband_ε2": {"0.5 eV": 34, "0.75 eV": 22, "1 eV": 24, "1.25 eV": 23, "1.5 eV": 17, "2 eV": 14, "3 eV": 15, "5 eV": 8.9}, "colour_CIELAB": {"L*": 72, "a*": -1, "b*": 0, "C*": 1}, "sunlight_absorbed_by_an_opaque_piece_percent": 51, "daylight_through_a_10_nm_film_percent": 30, "width_of_hyperbolic_range_eV": 0.0, "absorption_of_a_small_sphere_in_water_um2_per_um3": {"400 to 700 nm": 13, "700 to 1350 nm": 6.8}, "mean_interband_ε2_from_800_to_2500_nm": 23}, "ground_state": {"method": "r²SCAN", "program": "dft", "energy_above_hull_meV_per_atom": 19, "magnetic_order": "none"}, "notes_on_the_results": {"notes": ["The free electrons' plasma energy is 3.27 eV (3.3 at 26° from c, 3.3 along b and 3.2 at 57° from a). The mean ε₁ first rises through zero at 0.80 eV, but with an ε₂ of 24 that is too damped to count as a plasmon. The lowest zero that is sharp, or has little loss, is the plasmon at 11.26 eV.", "The mean ε₂ of the transitions between bands is already over 1 at 0.3 eV, the lowest energy that is looked at, so no onset is given. A clear window, in which it stays under 1 just above the plasmon, is looked for only where the plasmon lies under 5 eV.", "At 633 nm, by axis, ε is 1.9 + 18i perpendicular to the bc plane, 7.0 + 12i along c and 7.6 + 11i along b. Depending on the polarisation, the reflectance runs from 38 to 51%, a contrast of 12 points by the unrounded values.", "The absorption of a small sphere of it in water has no strong, clear peak between 0.5 and 5 eV, but rises to 61 μm² per μm³ by 5 eV. The sphere's plasmon needs ε₁ near −3.5 and a small ε₂.", "From 3.18 eV to 4.04 eV, ε₁ is negative for one polarisation and positive for another, and that is the widest of several such stretches. But to count as hyperbolic it has to be larger in size than ε₂ in both, and no such range is 0.05 eV wide. Within that stretch it comes nearest at 3.77 eV, where ε is −2.0 + 12i perpendicular to the bc plane and 2.5 + 15i along b.", "The remaining notes are on the crystal's structure and ground state.", "The crystal lies 19 meV per atom above another structure of this formula, one built by analogy with a form of La₄Rh₃, in space group I-43d."]}, "run_times": {"this_property": ["r²SCAN single point with independent-particle optics (7 atoms, 288 k-points, 144-point k-mesh for the optics, 168 bands, k·p interpolation between the k-points): 2.1 min on 4 vCPUs (Intel Xeon)."]}}